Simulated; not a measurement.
{"formula": "CsPuSnTe3", "space_group": "P2_1/m", "property": "band gap", "method": {"name": "HSE06, without phonons or spin–orbit coupling", "program": "dft", "known_error": "We have no test on such magnets, and in our tests on four magnetic dioxides of actinides HSE06 missed the measured gap by 0.3 eV on average."}, "notes": ["The least direct gap is taken within one spin.", "Spin–orbit coupling, which is left out, splits the 5f bands of plutonium, and may change this gap markedly.", "HSE06's band edges were sought on its k-mesh, at points where the ground state's bands lie at or near their edges, and where its own levels pointed to a narrower gap. So a place that symmetry doesn't fix is usually taken from those bands, and is only rough.", "Coordinates of k are in the reciprocal axes of the conventional cell.", "The remaining notes are on the crystal's structure and ground state.", "A partly filled 5f shell has several states in r²SCAN, and a calculation can end in one that is up to 0.1 eV per atom above the lowest, with another gap and another ranking of the magnetic orders.", "r²SCAN+rVV10 can choose the wrong magnetic order, or give one to a crystal that really has none."], "caution": "Some of these results are doubtful; see the notes after them.", "values": {"band_gap_eV": 1.31, "gap_type": "between opposite spins", "valence_top_at": "near k = (0, 0.05, 0)", "conduction_bottom_at": "Γ", "least_direct_gap_eV": 1.33, "least_direct_gap_at": "Γ", "band_gap_with_spin_orbit_eV": null}, "structure": {"cell": {"a": 9.731, "b": 4.464, "c": 12.211, "beta": 111.01}, "sites": [["Cs", "2e", 0.2233, 0.25, 0.2726], ["Pu", "2e", 0.6304, 0.25, 0.1594], ["Sn", "2e", 0.1285, 0.25, 0.5538], ["Te", "2e", 0.1239, 0.25, 0.7847], ["Te", "2e", 0.6094, 0.25, 0.8974], ["Te", "2e", 0.6595, 0.25, 0.4283]], "relaxed_in": "r²SCAN+rVV10", "starting_structure": "a calculated one from the Alexandria database"}, "ground_state": {"method": "r²SCAN+rVV10", "program": "dft", "energy_above_hull_meV_per_atom": 11, "band_gap_eV": 0.58, "band_gap_with_spin_orbit_eV": 0.54, "magnetic_order": "ferromagnetic", "kind_of_order_is_decided_in_this_method": false}, "notes_on_the_results": {"notes": ["The valence top is in the majority spin, and the conduction bottom in the other.", "At their nearest, the two edges' k-points lie 0.06 Å⁻¹ apart.", "HSE06's state is the lower of two that were found with the d or f orbitals filled differently, by 2 meV per atom.", "HSE06 with spin–orbit coupling isn't set up here for magnets. The change that the coupling makes in r²SCAN+rVV10 would leave a gap of 1.27 eV, but what it does to this partly filled shell there needn't hold in HSE06.", "The remaining notes are on the crystal's structure and ground state.", "The ground state's moments on plutonium are the spins alone, without the orbital moments that spin–orbit coupling brings. The real moments on plutonium, and their order, may be quite different, or they may vanish.", "The magnetic order is undecided, since the states that were compared may fill their orbitals differently.", "A run with spin–orbit coupling can settle in several states, so it was started both afresh and from the saved density of a run without the coupling. The start from the density gives the values with the coupling, since it ended 17 meV per Pu atom below the fresh start, which had a gap of 0.22 eV. These starts can't rule out a still lower state. Each run that read the density was on the DFT code, and its time includes a repeat of the run that saved it."]}, "run_times": {"this_property": ["HSE06 single point with band energies, 2 runs (12 atoms, 18 k-points, bands at 10 k-points, spin-polarised): 13 to 55 min each on 16 vCPUs (AMD EPYC).", "PBEsol+U single point, 2 runs (12 atoms, 8 k-points, spin-polarised): 10 to 30 s each on 4 vCPUs (AMD EPYC).", "PBEsol+U search for the lowest filling of the orbitals (12 atoms, 8 k-points, spin-polarised, light settings): 3.2 min on 4 vCPUs (AMD EPYC).", "Together these used 18 vCPU-hours."]}}